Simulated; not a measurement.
{"formula": "Cu2CoSn3S8", "space_group": "R-3m", "property": "magnetocrystalline anisotropy and orbital moments", "method": {"name": "r²SCAN with spin–orbit coupling, in the projected form, by second variation, summed by tetrahedra", "program": "dft", "known_error": "On 20 ferromagnetic metals in our tests, given their measured structures and orders, it had the measured easy direction for 16 and the anisotropy constant within a factor of two for 10, but another order can reverse its sign. r²SCAN has no unique form for spins that can tilt. On 60 random magnets with small cells, in the DFT code but with smearing, older PAW data and coarser k-meshes, the spin–orbit part in its multicollinear form, which we trust less, differed from the projected form's by a median of 21%, and had the other sign for 6. In the projected form, second variation came within 10% of self-consistent runs for 56 of the 58 of those that had both."}, "notes": ["The anisotropy is for 0 K, and includes the dipolar energy. We haven't tested the orbital moments against measurements.", "The remaining notes are on the crystal's structure and ground state.", "Without a U, r²SCAN can turn an insulating sulfide or selenide with moments into a metal, as r²SCAN did GaV₄S₈ in our tests, though most such metals had no gap in HSE06 either.", "r²SCAN can give a metal moments that are too large, or that the real one lacks, and can choose the wrong order."], "caution": "The crystal's structure or ground state is in some doubt; see the notes after the results.", "values": {"anisotropy_constant_MJ_per_m3": 0.025, "anisotropy_energy_meV_per_magnetic_atom": 0.042, "easy_axis": "c", "direction_is_clear_of_the_k_point_error": true, "orbital_moments_μB": {"spins along c": {"Cu": 0.004, "Co": 0.041}, "spins along a": {"Cu": 0.005, "Co": 0.034}}}, "structure": {"cell": {"a": 7.297, "c": 17.676}, "sites": [["Cu", "6c", 0, 0, 0.3844], ["Co", "3a", 0, 0, 0], ["Sn", "9d", 0.5, 0, 0.5], ["S", "6c", 0, 0, 0.2519], ["S", "18h", 0.1548, 0.8452, 0.0791]], "relaxed_in": "r²SCAN", "starting_structure": "a calculated one from the Materials Project"}, "ground_state": {"method": "r²SCAN", "program": "dft", "energy_above_hull_meV_per_atom": 2, "magnetic_order": "ferromagnetic"}, "notes_on_the_results": {"notes": ["Spin–orbit coupling is added to the collinear state by second variation. In r²SCAN the spin moments within atomic spheres are Cu −0.03, Co 1.21 μB.", "The easy axis is c. Spins at right angles to it, along a, cost 0.042 meV per magnetic atom more, so K = 0.0247 MJ/m³, to within about 0.0019 from the k-points and how they are summed.", "In meV per magnetic atom, the energy along a less that along c is made of +0.0392 from spin–orbit coupling in second variation with smearing, +0.0028 from removing the smearing and −0.0002 from the dipolar fields between the atoms (without a sample's shape). Half the change in each element's spin–orbit energy is Cu +0.0015, Co +0.0412, Sn +0.0002, S −0.0037. That splits what two elements cause together equally between them, and would add up to the first part if second order were exact.", "Orbital moments are means over a site's atoms, projected on orthogonalised (Löwdin) atomic orbitals, in second variation, and positive where parallel to the atom's spin.", "The dipolar part is summed over the spin density of the run without spin–orbit coupling. It leaves out each atom's field on itself, taking an atom to be all the points that lie nearest to it.", "In its projected form, r²SCAN sees the spin density only along the direction that is being tested, so a tilt of the spins away from that direction has no exchange field.", "The finest k-mesh has 1,000 points. The directions' energies are summed on it by tetrahedra, which have no smearing but converge more slowly with the k-mesh. The density, the spin and orbital moments and the elements' shares have a Gaussian smearing of 0.1 eV. The PAW data and the cutoff, of 561 eV, are the defaults of the DFT code.", "The remaining notes are on the crystal's structure and ground state.", "The Co ions lie on a symmetry axis and, by a rough count from the net moment, may have their d level partly filled. Uniform strains that split it led to no clearly lower state, but no run started from a Jahn–Teller distortion that alternates from ion to ion. So r²SCAN could have missed a gap that needs such a distortion, or an order of the orbitals or charges."]}, "run_times": {"this_property": ["r²SCAN single point (14 atoms, 5×5×5 k-mesh, spin-polarised): 24 s on 4 vCPUs (Intel Xeon).", "NumPy and SciPy, dipolar sum over the spin density: 14 s on 4 vCPUs (Intel Xeon).", "r²SCAN single point with force-theorem magnetic anisotropy, continued from the converged state (14 atoms, 5×5×5 k-mesh, 10×10×10 k-mesh for the non-self-consistent bands, spin-polarised): 2.8 min on 4 vCPUs (Intel Xeon).", "Together these used 14 vCPU-minutes."]}}